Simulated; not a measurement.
{"formula": "Au2InSn3", "space_group": "Ibam", "property": "orbital make-up of the electronic states", "method": {"name": "r²SCAN, with Löwdin's projections of the states", "program": "our DFT code", "known_error": "In our tests on 61 crystals, our DFT code and VASP agreed within 0.05 eV on a centre and 1 point on a share nine times in ten, but another choice of orbitals often changes a share by 10 to 60% of itself, and typically moves a centre by 0.1 eV, or by 0.3 for an early metal's d and 0.7 for a metal's p."}, "notes": ["Our DFT code projects the states on free atoms' orbitals, made orthogonal by Löwdin's method, and our own script averages over energy, so counts and shares are approximate.", "A shell's centre is the mean energy of the middle 80% of its filled states, over all its element's atoms, and its marks are the means around their 10% and 90% points. Its count includes its share of the bonds, so a formally empty shell has one too.", "Energies are from the Fermi level, and states are counted down to −12 eV, or −17 for In 5s, In 5p, Sn 5s and Sn 5p. A shell may have gaps between its marks, so its centre is a mean and needn't be a level. Weight in a distant band can pull a mark far out, and the centre too.", "Densities of states are of both spins, and are converged to about 5%, except beside narrow peaks and in dips. Those at the Fermi level are averaged over about 0.1 eV, so beside a steep edge they take in its tail.", "The rest of the states lies in shells that aren't named, such as most elements' outer s, or in no orbital, as between the atoms. Most metals' empty p shells aren't projected on, so their neighbours' counts and shares take in part of that weight.", "These states are calculated without spin–orbit coupling, which would split Au 5d, In 5p and Sn 5p.", "The remaining notes are on the crystal's structure and ground state.", "r²SCAN puts grey tin, the reference for Sn, about 0.1 eV per atom too far below white tin, the metal (against the real difference in Mehl et al., arXiv:2010.07168). So a metal's formation energy can be about 0.1 eV too high for each Sn atom, as our fit to measured intermetallics also finds, with a wide scatter. That changes its energy above the hull only where elemental Sn is a competing phase."], "values": {"filled_shells": {"Au 5d": {"electrons_per_atom": 9.6, "centre_eV": -5.37, "lower_mark_eV": -6.4, "upper_mark_eV": -4.0}, "In 5s": {"electrons_per_atom": 1.5, "centre_eV": -5.07, "lower_mark_eV": -8.0, "upper_mark_eV": -1.3}, "In 5p": {"electrons_per_atom": 1.7, "centre_eV": -3.78, "lower_mark_eV": -8.6, "upper_mark_eV": -0.5}, "Sn 5s": {"electrons_per_atom": 1.7, "centre_eV": -6.92, "lower_mark_eV": -9.8, "upper_mark_eV": -1.7}, "Sn 5p": {"electrons_per_atom": 2.5, "centre_eV": -3.41, "lower_mark_eV": -7.4, "upper_mark_eV": -0.6}}, "states_at_the_fermi_level_per_eV_per_atom": 0.41, "mean_states_per_eV_per_atom_in_ranges_from_the_fermi_level": {"−1.5 to 0 eV": 0.39, "−0.3 to 0 eV": 0.38, "0 to 0.3 eV": 0.44, "0 to 1.5 eV": 0.41}, "shares_at_the_fermi_level_percent": {"Sn 5p": 50, "Sn 5s": 15, "In 5p": 14, "Au 5d": 9, "In 5s": 5, "the rest": 7}, "states_at_the_fermi_level_per_eV_per_atom_of_its_element": {"Au 5d": 0.1, "In 5s": 0.13, "In 5p": 0.34, "Sn 5s": 0.12, "Sn 5p": 0.41}}, "structure": {"cell": {"a": 6.785, "b": 13.239, "c": 6.929}, "sites": [["Au", "8j", 0.2059, 0.3642, 0], ["In", "4c", 0, 0, 0], ["Sn", "4b", 0.5, 0, 0.25], ["Sn", "8g", 0, 0.2324, 0.25]], "relaxed_in": "r²SCAN", "starting_structure": "a calculated one from the Alexandria database"}, "ground_state": {"method": "r²SCAN", "program": "our DFT code", "energy_above_hull_meV_per_atom": 107, "magnetic_order": "none"}, "notes_on_the_results": {"notes": ["Within 1.5 eV of the Fermi level the density of states, per eV and atom and averaged over about 0.1 eV, is highest (0.47) at +0.90 eV. Within 1.5 eV of the Fermi level it is lowest (0.34) at −0.30 eV."]}, "run_times": {"this_property": ["Our DFT code, r²SCAN single point with density of states (12 atoms, 6×6×6 k-mesh, 11×11×11 k-mesh for the density of states): 36 s on 16 vCPUs (AMD EPYC)."]}}